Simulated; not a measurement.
{"formula": "Ba3Sr3As4P2", "space_group": "P-62m", "property": "electric field gradients and quadrupole couplings", "method": {"name": "r²SCAN+rVV10", "program": "dft", "known_error": "In our tests on 74 crystals, 83 quadrupole couplings of various elements lay typically 10% from the measured ones, and within 25% four times in five, though small ones can be far off."}, "notes": ["The gradients are for atoms at rest. Vzz is the tensor's principal value of largest size. A coupling is the size of eQVzz/h, for the isotope's tabulated quadrupole moment Q (Stone, IAEA, INDC(NDS)-0833, 2021)."], "caution": "The crystal's structure or ground state is in some doubt; see the notes after the results.", "values": {"sites": {"Ba": {"Vzz_1e21_V_per_m2": -3.44, "asymmetry": 0.62, "isotope": "137Ba", "quadrupole_coupling_size_MHz": 19.7, "highest_NQR_line_MHz": 10.4}, "Sr": {"Vzz_1e21_V_per_m2": -2.02, "asymmetry": 0.42, "isotope": "87Sr", "quadrupole_coupling_size_MHz": 14.9, "highest_NQR_line_MHz": 2.45}, "As": {"Vzz_1e21_V_per_m2": 33.6, "asymmetry": 0.0, "Vzz_axis": "along c (towards a neighbouring As)", "isotope": "75As", "quadrupole_coupling_size_MHz": 253, "highest_NQR_line_MHz": 126}, "P": {"Vzz_1e21_V_per_m2": 10.0, "asymmetry": 0.0}}}, "structure": {"cell": {"a": 8.448, "c": 6.269}, "sites": [["Ba", "3f", 0.3005, 0, 0], ["Sr", "3g", 0.6506, 0, 0.5], ["As", "4h", "1/3", "2/3", 0.2084], ["P", "2e", 0, 0, 0.3221]], "relaxed_in": "r²SCAN+rVV10", "starting_structure": "a calculated one from the Open Quantum Materials Database"}, "ground_state": {"method": "r²SCAN+rVV10", "program": "dft", "energy_above_hull_meV_per_atom": 39, "magnetic_order": "none"}, "notes_on_the_results": {"notes": ["By Löwdin's projections, As's p orbital along the axis of Vzz holds 0.92 electrons, and the two across it 1.44 each on average. These counts move charge from anions to cations, so they compare only between sites with like neighbours, and to about 0.03 electron. In our tests such counts followed large changes of a gradient, but not always those of about 10%.", "The remaining notes are on the crystal's structure and ground state.", "In r²SCAN+rVV10, a gap as narrow as this crystal's is often half the real one, or less."]}, "run_times": {"this_property": ["r²SCAN+rVV10 single point with electric field gradients (12 atoms, 150 k-points): 22 s on 4 vCPUs (AMD EPYC).", "r²SCAN+rVV10 single point (12 atoms, 150 k-points): 31 s on 4 vCPUs (AMD EPYC).", "Together these used 3.5 vCPU-minutes."]}}